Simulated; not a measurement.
{"formula": "In5GaBi2", "space_group": "Pbam", "property": "plasma frequency and Fermi velocity", "method": {"name": "r²SCAN+rVV10", "program": "The DFT code and BoltzTraP2 26.3.1", "known_error": "In our tests on 28 metals, its plasma frequencies missed the measured ones by 13% in the median and were mostly too high, most of all in the magnets Fe and FeSn, at 1.7 and 2.6 times the measured."}, "notes": ["BoltzTraP2 interpolated the bands from 4116 irreducible k-points. The sums over the Fermi surface are at 300 K, without spin–orbit coupling. The plasma frequency is Drude's, unscreened. All electrons are taken to have one mean free path λ, which isn't calculated. Correlations that make electrons heavier are left out."], "values": {"plasma_frequency_eV": 6.09, "rms_fermi_velocity_1e5_m_per_s": 9.29, "resistivity_times_mean_free_path_1e-16_ohm_m2": 13.2, "lowest_plasma_frequency_eV": 5.43, "highest_plasma_frequency_eV": 6.76, "resistivity_times_mean_free_path_along_best_axis_1e-16_ohm_m2": 10.6, "resistivity_times_mean_free_path_along_worst_axis_1e-16_ohm_m2": 16.5}, "structure": {"cell": {"a": 8.739, "b": 14.333, "c": 3.401}, "sites": [["In", "2a", 0, 0, 0], ["In", "4g", 0.019, 0.2261, 0], ["In", "4h", 0.2039, 0.6252, 0.5], ["Ga", "2c", 0, 0.5, 0], ["Bi", "4h", 0.2263, 0.3832, 0.5]], "relaxed_in": "r²SCAN+rVV10", "starting_structure": "a calculated one from the Alexandria database"}, "ground_state": {"method": "r²SCAN+rVV10", "program": "dft", "energy_above_hull_meV_per_atom": 89, "magnetic_order": "none"}, "notes_on_the_results": {"notes": ["The plasma frequency is 6.76 eV along c, 6.01 along b and 5.43 along a, with a root mean square of 6.09. On their own k-mesh, these sums have 0.44 states per eV and atom at the Fermi level.", "The resistivity times λ is 10.6 × 10⁻¹⁶ Ω m² along c, 13.9 along b and 16.5 along a, with a harmonic mean of 13.2."]}, "run_times": {"this_property": ["r²SCAN+rVV10 single point with band energies, 14 runs (16 atoms, 108 k-points): from 20 s (bands at 243 k-points) to 3.4 min (bands at 1,372 k-points) on 16 vCPUs, summing to 20 min.", "BoltzTraP2, band interpolation and Boltzmann transport, 5 runs (16 atoms, 14 bands): from 8 s (48 irreducible k-points) to 32 s (1,520 irreducible k-points) on 4 vCPUs (Intel Xeon), summing to 1.7 min.", "BoltzTraP2, band interpolation and Boltzmann transport (16 atoms, 14 bands, 4,116 irreducible k-points): 77 s on 32 vCPUs (AMD EPYC).", "Together these used 6.2 vCPU-hours."]}}